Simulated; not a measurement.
{"step": "N• + H₂ → N–H + H", "site": "a dangling bond on N, backed by two Si", "place": "4.6 Å into the amorphous Si₄O₅N₂ from interface 2, Si(001) under Si₄O₅N₂", "stack": "Si₄O₅N₂ on Si(001)", "series": ["the step X• + H₂ → X–H + H (X is the site's own atom), at the dangling bonds in a stack of Si₄O₅N₂ on Si(001)"], "model": "The clean cell has 236 atoms and is 11.5 × 11.5 Å in the plane. It repeats 18 Å of Si and 11 Å of amorphous Si₄O₅N₂, with no vacuum. In the plane the Si has r²SCAN's lattice constant (a = 5.444 Å). The film is one small, fully bonded network of about 2.4 g/cm³, which stands in for the glass. The channel's atoms with one, two and three bonds to O or N number 4, 4 and 1 at interface 1, and 4, 5 and 3 at interface 2. The cell is one of 48 networks that were annealed by switching bonds under a model of springs, with six H atoms on chosen sorts of site. The learned potential PET-MAD relaxed the lowest, and r²SCAN chose among eight for a low energy, a clean gap, a small field in the channel and a usual density. The cell was aged until 47 anneals and pushes with PET-MAD proposed nothing that r²SCAN put 0.01 eV lower. r²SCAN then relaxed its atoms and its period. A real interface has many local structures, and this is only one.", "method": "Plane-wave PAW DFT in our DFT code, with waves that fade out about a cutoff of 510 eV and end at 561, the one k-point (¼, ¼, ¼) and 0.01 eV of Gaussian smearing. A model of springs sketched routes for this step, with its possible partners and the sides from which they meet. A learned potential followed those, and proposed 2 routes. The meta-GGA r²SCAN took a single point at each one's top, and relaxed the ends of each, with all atoms free in a fixed lattice. It ran a climbing-image nudged elastic band of five inner images on 2 of them, and the one with about the lowest top is given, with a preference for the named bonds and for low ends. The screened hybrid HSE06 then relaxed that route's ends and band again. The values in the double range-separated hybrid HISS and the long-range corrected hybrid LC-ωPBE are single points on HSE06's structures. The values in r²SCAN+rVV10 and the GGA RPBE are single points on r²SCAN's structures. The periodic images of each stage's fitted dipole are removed by this study's own model of layered dielectrics. Every functional's start, top and end were solved with a search for lower electronic states. This is one step at one site of one model, and another mechanism can be lower. The energies have no vibrations, tunnelling or temperature.", "known_errors": "Against 10 measured activation energies of H₂'s reaction with dangling bonds and of the H's loss, with zero-point terms, HSE06 was 0.35 eV off on average (16% of their size). That missed our marks, but beat predicting no change between like cases. The others' mean misses were: HISS 0.36 eV (17%), r²SCAN 0.39 eV (18%). At the Si and Ge of a channel, its barriers counted from H₂ in the gas were on average 0.33 eV too low (21%), and its energies to free an H atom 0.48 eV too high (18%). Some of the measured barriers count from H₂ dissolved in the oxide, which could move that first error by 0.1 eV (6%) either way. Those are all in Si, SiGe, SiC or SiO₂, and no other material's, passivant's or step's energy was checked. In 162 cases drawn at random, a wider search from another seed found a top over 0.1 eV lower in r²SCAN for 11, by up to 1.05 eV (65% of its barrier). In 124 cases, VASP's r²SCAN barrier on the same structures differed by 0.01 eV on average (0.9%). A site alone was relaxed once from the clean stack's structure, with no search for lower forms. ", "notes": ["In HSE06, HISS, r²SCAN, r²SCAN+rVV10 and RPBE the start has a hole in the stack's own bands, or on atoms further from the site. Its energy then may depend on this thin cell, so no barrier or reaction energy uses it.", "In LC-ωPBE the start has spin or a change of bonds elsewhere in the stack. Its energy then depends on this thin cell, so no barrier or reaction energy uses it.", "In RPBE the top has a hole in the stack's own bands, or on atoms further from the site. Its energy then may depend on this thin cell, so no barrier or reaction energy uses it."], "conventions": "The reaction energy is the end's less the start's. Each is this route's own local minimum, with the reactants or the products side by side, and their lowest form can lie well under it. Atoms keep their numbers in the clean stack, but for added ones and the site's own H, which follow those, and z runs across the layers. Each near atom is given in one periodic image, so a bond may cross the cell's edge. An IAO charge is an atom's charge in our DFT code's intrinsic atomic orbitals.", "bonds_in_HSE06": {"broken": ["H237–H238"], "formed": ["N143–H237"]}, "reverse_barrier_eV": {"HSE06": 0.79, "HISS": 0.91, "LC-ωPBE": 0.97, "r²SCAN": 0.59, "r²SCAN+rVV10": 0.6}, "eV over the neutral dangling bond alone and H₂ in the gas": {"top": {"HSE06": 0.3, "HISS": 0.38, "LC-ωPBE": 0.42}, "end": {"HSE06": -0.49, "HISS": -0.53, "LC-ωPBE": -0.54}}, "eV over the neutral passivated site alone and a free H atom": {"top": {"HSE06": 0.79, "HISS": 0.91, "LC-ωPBE": 0.98, "r²SCAN": 0.5, "r²SCAN+rVV10": 0.42}, "end": {"HSE06": 0.01, "HISS": 0.0, "LC-ωPBE": 0.01, "r²SCAN": -0.09, "r²SCAN+rVV10": -0.17, "RPBE": 0.08}}, "reaction_energy_between_the_separated_parts_eV": {"HSE06": -0.5, "HISS": -0.53, "LC-ωPBE": -0.55}, "paths": {"HSE06": {"distance_along_it_angstrom": [0.0, 0.61, 1.63, 2.83, 4.29, 6.38, 7.76], "uncorrected_energy_eV": [0.0, 0.15, 0.34, -0.38, -0.3, -0.44, -0.45], "lengths_angstrom": {"N143–H237": [2.47, 2.3, 1.47, 1.01, 1.01, 1.01, 1.01], "H237–H238": [0.75, 0.75, 0.82, 2.13, 1.78, 3.13, 4.34]}}, "r²SCAN": {"distance_along_it_angstrom": [0.0, 1.46, 2.59, 3.94, 5.31, 6.46, 7.81], "uncorrected_energy_eV": [0.0, 0.54, -0.04, 0.06, -0.01, -0.02, -0.04], "lengths_angstrom": {"N143–H237": [2.5, 1.37, 1.01, 1.02, 1.01, 1.01, 1.01], "H237–H238": [0.75, 0.89, 2.27, 1.73, 2.22, 3.34, 4.7]}}}, "hydrogen's_vibrations_in_r²SCAN": {"moving_atoms_with_all_others_held": ["H237", "H238"], "harmonic_modes_per_cm": {"start": [174, 317, 376, 430, 488, 4307], "top": ["1069i", 297, 366, 911, 1111, 1937], "end": [102, 139, 158, 277, 1075, 3440], "H₂ in the gas": [4437]}, "zero_point_energy_to_add_eV": {"barrier": {"H": -0.091, "D": -0.064}, "top_over_H₂_in_the_gas": {"H": 0.01, "D": 0.01}, "reverse_barrier": {"H": -0.035, "D": -0.025}, "reaction_energy": {"H": -0.056, "D": -0.039}}}, "rates": {"about": "Estimates as (kT/h) exp(−barrier/kT), with any zero-point term above, and with no entropy or tunnelling. They are for atoms that already lie as at that end, so the supply of a reactant isn't in them. A barrier under 0.15 eV has none, nor has a path with no top between its ends, or an end that is held or that lies over a dip. The isotope ratio is from the harmonic partition functions of the modes above. An error of 0.1 eV is a factor of 18 at 125 °C, and of 6 at 400 °C.", "reverse at 125 °C": {"log10_per_second": {"HSE06": 3.4, "HISS": 1.8, "LC-ωPBE": 1.1, "r²SCAN": 5.9, "r²SCAN+rVV10": 5.8}, "spread_in_decades": 4.8, "rate_over_that_with_D_for_every_moving_H": 2.4}, "reverse at 400 °C": {"log10_per_second": {"HSE06": 7.5, "HISS": 6.6, "LC-ωPBE": 6.1, "r²SCAN": 9.0, "r²SCAN+rVV10": 8.9}, "spread_in_decades": 2.9, "rate_over_that_with_D_for_every_moving_H": 2.0}}, "electrons_in_HSE06": {"gap of Si, eV": 1.13, "start": {"iao_charges": {"H237": 0.06, "H238": -0.06, "N143": -1.2}, "hirshfeld_spins": {"Si10": 0.03, "Si12": 0.03, "Si4": 0.02, "Si13": 0.02}}, "top": {"iao_charges": {"H237": 0.08, "H238": 0.03, "N143": -0.86}, "hirshfeld_spins": {"N143": 0.55, "H238": 0.21}, "localised orbitals over the valence edge of Si": [{"eV": 0.32, "spin": "down", "filling": 0.0, "largest_shares": {"N143": 0.48, "H238": 0.24, "H237": 0.09}}]}, "end": {"iao_charges": {"H237": 0.34, "H238": 0.01, "N143": -1.07}, "hirshfeld_spins": {"H238": 0.87}}}, "ends_in_HSE06": {"start": [{"atom": "H237", "bonds_angstrom": {"H238": 0.749}}, {"atom": "H238", "bonds_angstrom": {"H237": 0.749}}, {"atom": "N143", "bonds_angstrom": {"Si173": 1.629, "Si159": 1.639}, "bond_angles_degrees": [125.2]}], "end": [{"atom": "H237", "bonds_angstrom": {"N143": 1.01}}, {"atom": "H238", "bonds_angstrom": {}}, {"atom": "N143", "bonds_angstrom": {"H237": 1.01, "Si173": 1.713, "Si159": 1.726}, "bond_angles_degrees": [115.7, 118.1, 123.4]}]}, "near_atoms_in_HSE06_angstrom": {"start": {"H238": [0.29, -0.86, -0.36], "H237": [0.29, -0.13, -0.18], "N143": [-0.19, 2.13, 0.67], "O192": [-2.49, -1.03, -0.04], "O191": [0.26, 0.87, -2.72], "O210": [-1.58, -0.72, 2.37], "Si152": [-2.13, -1.81, 1.32], "Si159": [0.27, 2.12, 2.25], "Si173": [-1.59, 2.74, 0.11], "O200": [-1.04, -2.95, 0.99], "O186": [2.96, -1.44, 0.02], "O228": [1.39, 1.03, 2.78], "N135": [-1.87, 2.47, -1.61], "Si176": [-0.63, 2.27, -2.79], "Si147": [2.82, -1.82, -1.55], "Si183": [2.52, -2.42, 1.28], "O235": [-2.98, 2.11, 0.78], "H148": [1.83, -2.91, -1.55], "O209": [1.44, -3.5, 0.74], "N133": [-1.04, 1.78, 3.39], "N132": [2.42, -0.92, -3.07], "O227": [-3.98, 0.72, -1.42], "O208": [0.82, 3.61, 2.7], "O204": [-1.94, 4.36, 0.37], "H146": [-5.54, 0.93, 0.71], "O190": [4.55, 4.01, -0.26], "H150": [5.05, 3.4, -2.72]}, "top, those over 0.1 Å from the start": {"H238": [0.0, 0.0, 0.0], "H237": [0.04, 0.8, 0.16], "Si159": [0.29, 2.11, 2.35], "O208": [0.76, 3.63, 2.6], "O204": [-1.83, 4.35, 0.4]}, "end, those over 0.1 Å from the start": {"H238": [4.23, 1.11, -1.48], "H237": [0.19, 1.3, 0.1], "N143": [-0.21, 2.01, 0.68], "O208": [0.74, 3.62, 2.59], "O204": [-1.82, 4.3, 0.45]}}, "other_routes_in_r²SCAN": ["Its top lies 0.03 eV over the given one's."], "run_times": ["r²SCAN relaxation in our DFT code (236 atoms): 60 s on 16 vCPUs (AMD EPYC).", "r²SCAN single point with a search for lower states in our DFT code, 5 runs (235 to 237 atoms): 93 to 527 s each on 16 vCPUs (AMD EPYC, Intel Xeon).", "sketches of the reaction's routes from a model of springs: 3 s on 2 vCPUs (AMD EPYC).", "searches for saddles and their ends with a learned potential, and not DFT (237 atoms): 36 s on one shared H100.", "r²SCAN single point in our DFT code, 2 runs (237 atoms): 88 to 110 s each on 16 vCPUs (AMD EPYC, Intel Xeon).", "r²SCAN relaxation of a reaction's end in our DFT code, 5 runs (235 to 237 atoms): 144 to 549 s each on 16 vCPUs (AMD EPYC, Intel Xeon).", "r²SCAN elastic band in our DFT code, 2 runs (237 atoms): 2,627 to 3,053 s each on 16 vCPUs (AMD EPYC).", "HSE06 relaxation in our DFT code (236 atoms): 245 s on 16 vCPUs (AMD EPYC).", "HSE06 single point with a search for lower states in our DFT code, 5 runs (235 to 237 atoms): 29 to 37 s each on one H200.", "HSE06 relaxation of a reaction's end in our DFT code, 3 runs (235 to 237 atoms): 19 to 29 s each on one H200.", "HSE06 elastic band in our DFT code (237 atoms): 453 s on one H200.", "HISS single point with a search for lower states in our DFT code, 5 runs (235 to 237 atoms): 43 to 62 s each on one H200.", "RPBE single point with a search for lower states in our DFT code, 5 runs (235 to 237 atoms): 75 to 619 s each on 16 vCPUs (AMD EPYC, Intel Xeon).", "r²SCAN+rVV10 single point with a search for lower states in our DFT code, 5 runs (235 to 237 atoms): 267 to 744 s each on 16 vCPUs (AMD EPYC, Intel Xeon).", "LC-ωPBE single point with a search for lower states in our DFT code, 4 runs (235 to 237 atoms): 54 to 111 s each on one H200.", "LC-ωPBE single point with a search for lower states in our DFT code (236 atoms): 68 s on one H100.", "r²SCAN displacements of hydrogen in our DFT code, 3 runs (237 atoms): 448 to 924 s each on 16 vCPUs (AMD EPYC, Intel Xeon)."]}